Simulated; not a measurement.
{"formula": "Sc2Hf2Al", "space_group": "Cmcm", "property": "Bader charges", "method": {"name": "r²SCAN, with Bader's analysis of the density", "program": "our DFT code", "known_error": "In our tests on over 100 crystals, our DFT code's and VASP's mean charges of an element differed by 0.01 e in the median, and by about 0.3 e at most, in perchlorates, where our DFT code's match a calculation with all the electrons."}, "notes": ["Sites are numbered by element in the order of the structure's list, and are given only where an element's atoms differ by 0.05 e or more.", "A Bader charge is not an oxidation state: in a salt it's usually smaller, and in an alloy it also counts how the atoms share the space.", "Our own script averages the atoms' charges, and gives any maximum of the density on a bond between two like atoms of a non-metal or metalloid to those atoms.", "Electrons between the atoms, as in an electride, count as an atom's unless the density has a maximum there.", "The values leave out spin–orbit coupling."], "caution": "Some of these results are doubtful; see the notes after them.", "structure": {"cell": {"a": 4.334, "b": 22.735, "c": 4.346}, "sites": [["Sc", "4c", 0, 0.0544, 0.25], ["Sc", "4c", 0, 0.4433, 0.25], ["Hf", "4c", 0, 0.2504, 0.25], ["Hf", "4c", 0, 0.8452, 0.25], ["Al", "4c", 0, 0.6537, 0.25]], "relaxed_in": "r²SCAN", "starting_structure": "a calculated one from the Alexandria database"}, "values": {"mean_charges_e": {"Sc": null, "Hf": -0.01, "Al": -1.27}, "charges_of_unlike_sites_e": {"Hf1": 0.4, "Hf2": -0.42}, "mean_basin_volumes_Å3": {"Sc": 17.2, "Hf": 22.8, "Al": 25.4}, "electrons_outside_the_atoms_per_formula_unit": null}, "ground_state": {"method": "r²SCAN", "program": "our DFT code", "energy_above_hull_meV_per_atom": 72, "magnetic_order": "antiferromagnetic"}, "notes_on_the_results": {"notes": ["The density has maxima away from the nuclei, whose 0.22 electrons per formula unit belong to no atom.", "Some are so faint that a small change of the density could remove them. Sc has +0.75 e with them and about +0.65 without, so its charge is not settled.", "The remaining notes are on the crystal's structure and ground state.", "Only some starts reach its moments, and DFT often gives such a metal moments that the real one lacks, so this one's may not be real."]}, "run_times": {"this_property": ["Our DFT code, r²SCAN single point with Bader charges (20 atoms, 240 k-points, spin-polarised): 4.2 min on 16 vCPUs (Intel Xeon)."]}}